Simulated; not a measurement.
{"formula": "La4Rh3", "space_group": "R-3m", "property": "Bader charges", "method": {"name": "r²SCAN, with Bader's analysis of the density", "program": "our DFT code", "known_error": "In our tests on over 100 crystals, our DFT code's and VASP's mean charges of an element differed by 0.01 e in the median, and by about 0.3 e at most, in perchlorates, where our DFT code's match a calculation with all the electrons."}, "notes": ["Sites are numbered by element in the order of the structure's list, and are given only where an element's atoms differ by 0.05 e or more.", "A Bader charge is not an oxidation state: in a salt it's usually smaller, and in an alloy it also counts how the atoms share the space.", "Our own script averages the atoms' charges, and gives any maximum of the density on a bond between two like atoms of a non-metal or metalloid to those atoms.", "Electrons between the atoms, as in an electride, count as an atom's unless the density has a maximum there."], "values": {"mean_charges_e": {"La": 1.24, "Rh": -1.65}, "charges_of_unlike_sites_e": {"La1": 1.2, "La2": 1.28, "Rh1": -1.42, "Rh2": -1.76}, "mean_basin_volumes_Å3": {"La": 23.6, "Rh": 28.7}}, "structure": {"cell": {"a": 4.997, "c": 25.071}, "sites": [["La", "6c", 0, 0, 0.1249], ["La", "6c", 0, 0, 0.3751], ["Rh", "3a", 0, 0, 0], ["Rh", "6c", 0, 0, 0.2477]], "relaxed_in": "r²SCAN", "starting_structure": "a calculated one from the Alexandria database"}, "ground_state": {"method": "r²SCAN", "program": "our DFT code", "energy_above_hull_meV_per_atom": 82, "magnetic_order": "none"}, "notes_on_the_results": {"notes": ["The remaining notes are on the crystal's structure and ground state.", "The crystal lies 82 meV per atom above another structure of this formula, a measured one (COD 1541074) in space group I-43d."]}, "run_times": {"this_property": ["Our DFT code, r²SCAN single point with Bader charges (7 atoms, 500 k-points): 25 s on 4 vCPUs (Intel Xeon)."]}}